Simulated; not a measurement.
{"formula": "NiRh2O4", "space_group": "I4_1/amd", "property": "band gap and magnetic moments under pressure", "method": {"name": "r²SCAN+U (U = 2.4 eV on Ni), from cells of slightly less and more volume with the shape and atoms relaxed, at 0 K", "program": "dft", "known_error": "In our tests of r²SCAN on nine mostly stiff crystals without moments, the gap's dE/d ln V was on average 1.0 eV from the measured one and its dE/dP 7 meV per GPa, though a soft crystal's error per GPa can be many times that, and those tests say nothing of a magnet's slopes."}, "notes": ["The remaining notes are on the crystal's structure and ground state.", "In our tests on oxides of divalent Mn or Ni, the gap in r²SCAN with a U was mostly too narrow, by up to 1.8 eV.", "r²SCAN+U can choose the wrong magnetic order, or give one to a crystal that really has none."], "caution": "Some of these results are doubtful; see the notes after them.", "structure": {"origin_choice": 2, "cell": {"a": 6.007, "c": 8.57}, "sites": [["Ni", "4a", 0, 0.75, 0.125], ["Rh", "8d", 0, 0, 0.5], ["O", "16h", 0, 0.0185, 0.2613]], "relaxed_in": "r²SCAN+U (U = 2.4 eV on Ni)", "starting_structure": "a calculated one from the Materials Project"}, "values": {"gap_slope_with_pressure_meV_per_GPa": 3.7, "gap_slope_with_log_volume_eV": -0.71, "least_direct_gap_slope_with_log_volume_eV": null, "log_moment_slope_with_log_volume": 0.03, "hydrostatic_bulk_modulus_GPa": 193}, "ground_state": {"method": "r²SCAN+U", "program": "dft", "energy_above_hull_meV_per_atom": 50, "band_gap_eV": 1.16, "magnetic_order": "antiferromagnetic"}, "notes_on_the_results": {"notes": ["With 2% less and more volume (steps of 0.02 in ln V), and the shape and atoms relaxed, in the same magnetic order, the pressure changes by +3.99 and −3.73 GPa, which is a bulk modulus of 193 GPa. Each 1% of volume changes a by 0.53% and c by −0.07%.", "The r²SCAN+U gap changes by +16 meV when squeezed and by −12 meV when stretched, so dE/d ln V is −0.71 eV and dE/dP is 3.7 meV per GPa.", "The least direct gap changes by +7 meV when squeezed and by −25 meV when stretched. Those make no single slope. The squeezed side alone gives a dE/d ln V of −0.34 eV and the stretched side −1.23, and neither counts as a result.", "The integral of the spin density's size, which is 0.29 μB per atom, changes by −0.12% when squeezed and by +0.01% when stretched, so d ln m/d ln V is 0.03.", "In this method a strain lowers the structure's energy, so it is mechanically unstable, and these results are for it with its symmetry kept.", "A slope of under 1 eV in the volume is within the method's error, so even its sign is unsure.", "The remaining notes are on the crystal's structure and ground state.", "The crystal's structure is within 0.1 Å of space group Fd-3m.", "In its magnetic order, a distortion strains the crystal by up to 2.3% and shifts atoms by up to 0.04 Å, which is averaged out in the structure that is given."]}, "run_times": {"this_property": ["r²SCAN+U relaxation in a fixed cell, 9 runs (28 atoms, 144 k-points, spin-polarised): from 45 s (1 step) to 2.1 min (5 steps) on 16 vCPUs (AMD EPYC), summing to 12 min.", "r²SCAN+U single point with band energies, 3 runs (28 atoms, 144 k-points, bands at 40 k-points, spin-polarised): 44 to 51 s each on 16 vCPUs (AMD EPYC), summing to 2.4 min.", "Together these used 3.9 vCPU-hours."]}}